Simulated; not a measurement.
{"formula": "In3SbSe2", "space_group": "I4/mmm", "property": "band gap", "method": {"name": "HSE06, without phonons or spin–orbit coupling, but for the values that name the coupling", "program": "dft", "known_error": "In our tests HSE06 closed several narrow gaps, of up to 0.3 eV, and an optical one of 0.75 eV. A zero can also be false where the real crystal has a lower symmetry."}, "notes": ["The calculation keeps the crystal's symmetry, so it could miss a gap that needs orbitals or charges to order, or atoms to pair."], "structure": {"cell": {"a": 4.192, "c": 17.539}, "sites": [["In", "2a", 0, 0, 0], ["In", "4e", 0, 0, 0.3307], ["Sb", "2b", 0, 0, 0.5], ["Se", "4e", 0, 0, 0.1721]], "relaxed_in": "r²SCAN+rVV10", "starting_structure": "a calculated one from the Alexandria database"}, "values": {"band_gap_eV": 0.0, "band_gap_with_spin_orbit_eV": 0.0}, "ground_state": {"method": "r²SCAN+rVV10", "program": "dft", "energy_above_hull_meV_per_atom": 64, "band_gap_eV": 0.0, "band_gap_with_spin_orbit_eV": 0.0, "magnetic_order": "none"}, "notes_on_the_results": {"notes": ["When HSE06 is made self-consistent with spin–orbit coupling, there is still no gap."]}, "run_times": {"this_property": ["HSE06 single point with band energies (6 atoms, 147 k-points, bands at 8 k-points): 82 s on 16 vCPUs (AMD EPYC).", "r²SCAN+SOC single point with band energies (6 atoms, 243 k-points, with a search for the band edges over many further k-points): 12 s on 16 vCPUs (AMD EPYC).", "HSE06+SOC single point with band energies (6 atoms, 147 k-points, bands at 3 k-points): 5.9 min on 16 vCPUs (AMD EPYC).", "r²SCAN single point, 2 runs (6 atoms): 7 s (64 k-points) and 14 s (576 k-points) on 4 vCPUs (AMD EPYC).", "r²SCAN single point with band energies (6 atoms, 400 k-points, bands at 157 k-points): 20 s on 4 vCPUs (AMD EPYC).", "Together these used 2.0 vCPU-hours."]}}